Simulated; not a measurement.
{"formula": "Rb5AgBi2", "space_group": "R-3m", "property": "relaxed structure and formation energy", "method": {"name": "r²SCAN+rVV10", "program": "our DFT code"}, "notes": ["A learned potential took the relaxation's first steps, and DFT finished it. No distortion of lower symmetry was looked for, except any that an order of spins or orbitals brings, so the crystal may be unstable against one.", "The values with spin–orbit coupling rest on a further run, with no atom moved. All the others leave it out. In our tests on six compounds, our DFT code and VASP differed by 0.01 eV per atom on average in the coupling's effect on the formation energy.", "The hull is built from a list of measured and predicted phases of these elements, in the same method. Most of those were relaxed by a learned potential and then loosely by DFT, which in a few left the potential's cell as it was.", "In our tests the cohesive energies of 22 transition metals missed by 0.4 eV per atom on average, and a compound carries its elements' errors in proportion.", "Without spin–orbit coupling, which lowers free atoms of Tl, Pb, Bi and Po, the cohesive energy is too high.", "A label such as Rb1 counts that element's sites, in the structure's order.", "The formation energy is relative to bcc Rb, fcc Ag and rhombohedral Bi.", "Our list of phases has no other structure of this formula, so none was compared.", "Its two gaps alone don't show whether spin–orbit coupling has inverted the bands.", "With spin–orbit coupling a gap in r²SCAN+rVV10 is usually too narrow, unless the bands are inverted, so it needn't be nearer the real one than the gap without."], "caution": "Some of these results are doubtful; see the notes after them.", "values": {"formation_energy_eV_per_atom": -0.44, "energy_above_hull_meV_per_atom": 0, "cohesive_energy_eV_per_atom": 1.99, "band_gap_eV": 0.66, "gap_is_direct": false, "least_direct_gap_eV": 0.88, "density_g_per_cm3": 4.68, "volume_Å3_per_atom": 42.3, "magnetic_order": "none", "formation_energy_with_spin_orbit_eV_per_atom": -0.43, "band_gap_with_spin_orbit_eV": 0.33, "least_direct_gap_with_spin_orbit_eV": 0.51, "dimensions_of_bonding": 3, "is_polar": false, "nearest_neighbours_Å": {"Ag–Bi": 2.74, "Rb–Bi": 3.69, "Rb–Ag": 3.73, "Rb–Rb": 3.91}, "neighbours": {"Rb1": "8 Rb (6 at 3.91 and 2 at 4.04 Å) and 6 Bi at 4.26 Å", "Rb2": "3 Ag at 3.73 Å, 3 Bi at 4.03 Å and 8 Rb at 4.04 to 4.45 Å", "Rb3": "4 Bi (3 at 3.69 and 1 at 3.77 Å) and 7 Rb (3 at 3.91, 3 at 4.41 and 1 at 4.45 Å)", "Ag": "2 Bi at 2.74 Å (180° apart) and 6 Rb at 3.73 Å", "Bi": "1 Ag at 2.74 Å and 10 Rb at 3.69 to 4.26 Å"}, "lowest_mixture_of_other_formulas": [{"formula": "Rb3Bi", "space_group": "Fm-3m", "share_of_atoms": 0.5, "formation_energy_eV_per_atom": -0.48, "structure_is_from": "the Materials Project"}, {"formula": "Rb2AgBi", "space_group": "Cmcm", "share_of_atoms": 0.5, "formation_energy_eV_per_atom": -0.386, "structure_is_by_analogy": true}], "energy_above_that_mixture_meV_per_atom": -7}, "structure": {"cell": {"a": 6.251, "c": 29.997}, "sites": [["Rb", "3a", 0, 0, 0], ["Rb", "6c", 0, 0, 0.1347], ["Rb", "6c", 0, 0, 0.2831], ["Ag", "3b", 0, 0, 0.5], ["Bi", "6c", 0, 0, 0.4086]], "relaxed_in": "r²SCAN+rVV10", "before_relaxation": {"source": "a calculated one from the Alexandria database", "space_group": "R-3m", "cell": {"a": 6.396, "c": 30.791}, "sites": [["Rb", "3a", 0, 0, 0], ["Rb", "6c", 0, 0, 0.1324], ["Rb", "6c", 0, 0, 0.2822], ["Ag", "3b", 0, 0, 0.5], ["Bi", "6c", 0, 0, 0.4091]]}}, "notes_on_the_results": {"notes": ["With a gap as narrow as this crystal's, r²SCAN+rVV10 can put the wrong valley lowest, as it does in Ge.", "The relaxed crystal is itself among the listed phases, one from Alexandria.", "No moments survive from a start with parallel spins.", "The band gap is indirect, from the zone-boundary point k = (0.5, 0, 0.5) to Γ. The least direct gap lies at Γ. Here k is in the reciprocal axes of the conventional cell.", "At its size, the gap in r²SCAN+rVV10 is typically 20 to 40% too narrow, by our tests, and can be under half the real one."], "on_the_method": {"known_error": "On compounds with a large volume per atom in our tests, it missed measured formation enthalpies by 0.06 eV per atom and volumes by 1.7% on average. Its competing phases and elements may have used any of our builds. Put on one zero, their energies agreed within 0.13 meV per atom in nine of ten, but about one magnetic run in fifty ended in another state."}}, "run_times": {"relaxation_and_ground_state": ["The learned potential PET-MAD, first guess at the structure, which DFT may not use (8 atoms): 15 s on 4 vCPUs (Intel Xeon).", "Our DFT code, r²SCAN+rVV10 single point, 3 runs (8 atoms): from 9 s (32 k-points) to 16 s (200 k-points) on 4 vCPUs (Intel Xeon), summing to 40 s.", "Our DFT code, r²SCAN+rVV10 relaxation (8 atoms, 64 k-points, 6 steps): 28 s on 4 vCPUs (Intel Xeon).", "Our DFT code, r²SCAN+rVV10 relaxation (8 atoms, 108 k-points, 2 steps): 10 s on 16 vCPUs (Intel Xeon).", "Our DFT code, r²SCAN+rVV10 single point with band energies (8 atoms, 108 k-points, bands at 49 k-points): 15 s on 16 vCPUs (Intel Xeon).", "Our DFT code, r²SCAN+rVV10 single point with band energies (8 atoms, 108 k-points, bands at 9 k-points): 14 s on 4 vCPUs (Intel Xeon).", "Our DFT code, r²SCAN+rVV10+SOC single point with band energies, 2 runs (8 atoms, 32 k-points): 9 s (bands at 9 k-points) and 11 s (with a search for the band edges over many further k-points) on 16 vCPUs (Intel Xeon).", "Together these used 18 vCPU-minutes."]}}